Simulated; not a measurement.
{"step": "HCN* → CN* + H*", "face": "IrSi(011)", "about": "Part of a network of reactions for the thermal atomic layer deposition of IrSi on itself. The slab was cut from the crystal at rev-vdW-DF2's lattice (a = 5.556, b = 3.295, c = 6.265 Å), and is 7.4 Å thick, with its lowest 50% of atoms held and Si outermost. In rev-vdW-DF2 it had the lowest surface energy, by only 1 to 3%, of 38 endings of 9 low-index faces that aren't polar, each in its smallest cell, at chemical potentials midway between those of the film's equilibria with its two neighbouring solids. In rev-vdW-DF2's tests of this slab with Cl, CO and an adatom, a finer k-mesh than the energies' moved an energy of adsorption by up to 0.03 eV (1.6%), and more held layers by 0.07 eV (4.1%), where the percentages are of those energies' mean size.", "method": "Plane-wave PAW DFT in our DFT code. rev-vdW-DF2 made the structures and vibrations, from starts that learned potentials proposed, and r²SCAN+rVV10, optB88-vdW and RPBE are single points on those structures. optB88-vdW is close kin to rev-vdW-DF2, so their agreement shows little, and RPBE has no dispersion, so it binds large fragments too weakly. A star marks what is adsorbed. Each fragment is alone in its cell on a clean face, where a film that grows is crowded and rough. Energies are electronic, with no zero-point energy unless they say so. The slab is Ir48Si48, with its lowest 48 atoms held, in a cell of 1.57 nm² by 25 Å, with a dipole correction. Its k-mesh is 2×2 shifted for structures and 2×2 shifted for energies, which are extrapolated from a Gaussian smearing of 0.2 eV. Each energy had a search for lower electronic states. rev-vdW-DF2's also tested for a magnet, and the other methods have spin only where it found one. Wavenumbers are with the slab held still, so by the reduced mass the stretch of a bond to one of its atoms is too low, by up to about half where that atom is much the lighter. Reactants and products are each at their lowest found, and apart, from runs that aren't among those timed here. Free molecules and solids were relaxed in rev-vdW-DF2 too, in cells and meshes of their own, and each method has one cutoff for them and the slab. Atoms count as bonded within 1.22 times the sum of their covalent radii plus 0.1 Å, and hollows of different stacking aren't told apart.", "search": "The learned potential PET-MAD began 18 scans and 40 guesses with the bonds half made, and refined the lowest, which it also tried at 24 other places. Another learned potential climbed from 32 copies of the lowest tops. DFT tried 2 of the lowest paths, and a lower one may exist. Moves between sites and conformers are taken to be faster than the step. One calculator jumped between all these structures, which is the likely cause of any warning on its trajectory's energy.", "known_errors": ["Against 15 barriers of small molecules on Ru, Rh, Ir and NiAl, derived from measurements (three are those of functionals that match molecular beams, one of them RPBE), the mean absolute error was 0.41 eV (46% of the mean size) in rev-vdW-DF2, 0.50 (55%) in r²SCAN+rVV10, 0.35 (39%) in optB88-vdW and 0.16 (18%) in RPBE. On average rev-vdW-DF2 put the 7 from the gas 0.56 eV (77%) too low, the 5 splittings on the surface 0.29 eV (31%) too low and the 3 recombinations 0.28 eV (22%) too high. In rev-vdW-DF2, 29 differences between them of over 0.2 eV (0.87 on average) were 58% off, and 86% had the right sign. So rev-vdW-DF2 missed our pass mark (0.2 eV and 25%, with differences under 50% off and 85% right in sign). RPBE met it. Trends between faces are barely tested. No measured case had a halogen, a precursor or a large ligand, or was on Mo or a silicide.", "A random 162 steps were searched again on PET-MAD alone, about three times as hard and from another seed. In rev-vdW-DF2 its top was over 0.1 eV lower (about 14% of a typical barrier) in 24, and that much higher in 11. Only 10 of the lower ones were converged saddles that lead to the products, and those were at most 0.5 eV lower.", "As a test of the program alone, VASP made r²SCAN+rVV10 single points on the same structures for 1099 steps of smaller fragments without spin. Its barriers differed from our DFT code's by a mean 0.004 eV (0.6% of their mean size), and by at most 0.03."], "outcome": "The top is a saddle that was converged on DFT's forces, with a negative curvature along its mode. DFT relaxations from its two sides gave the structures before and after it. Those could stop at 0.05 eV/Å, so either may be a shelf and no true minimum.", "top_above_the_reactants_eV": {"rev-vdW-DF2": 1.04, "r²SCAN+rVV10": 1.12, "optB88-vdW": 1.05, "RPBE": 1.06, "range": "0.08 eV, 7% of their mean size (0.08 eV without RPBE)"}, "top_above_the_free_molecule_eV": {"rev-vdW-DF2": -0.25, "r²SCAN+rVV10": -0.45, "optB88-vdW": -0.1, "RPBE": 0.39, "range": "0.84 eV, 282% of their mean size (0.35 eV without RPBE)", "signs": "differ, but only by RPBE's"}, "reaction_energy_eV": {"rev-vdW-DF2": 0.09, "r²SCAN+rVV10": 0.12, "optB88-vdW": 0.04, "RPBE": 0.1, "range": "0.08 eV, of values near zero (0.08 eV without RPBE)", "signs": "agree"}, "rates": {"about": "By transition-state theory, at kT/h over the highest in free energy of the top and the two sides, with no tunnelling, diffusion or count of equivalent paths. Where two fragments meet, a constant is per site, and is to be multiplied by both coverages. The adsorbate's atoms vibrate harmonically on a rigid slab, with imaginary modes and those under 50 cm⁻¹ raised to that, which understates the entropy of what is loosely bound.", "°C": [200, 300, 400], "forward": {"rev-vdW-DF2_zero_point_change_to_the_top_eV": -0.17, "rev-vdW-DF2_prefactor_over_the_top_at_300_°C_per_s": "9.8e+12", "log10_rate_constant_per_s": {"rev-vdW-DF2": [3.7, 5.4, 6.6], "r²SCAN+rVV10": [2.9, 4.7, 6.0], "optB88-vdW": [3.6, 5.3, 6.5], "RPBE": [3.4, 5.2, 6.4], "range": [0.8, 0.7, 0.6], "range_without_RPBE": [0.8, 0.7, 0.6]}}, "backward": {"rev-vdW-DF2_zero_point_change_to_the_top_eV": -0.07, "rev-vdW-DF2_prefactor_over_the_top_at_300_°C_per_s": "5.3e+12", "log10_rate_constant_per_s": {"rev-vdW-DF2": [3.3, 4.9, 6.1], "r²SCAN+rVV10": [2.8, 4.6, 5.8], "optB88-vdW": [2.7, 4.5, 5.7], "RPBE": [3.2, 4.9, 6.0], "range": [0.6, 0.4, 0.4], "range_without_RPBE": [0.6, 0.4, 0.4]}}, "from_the_gas": {"about": "Of an ideal gas that is trapped at every collision, and then either leaves or takes this step, on 15 sites a nm².", "collisions_per_site_and_s_at_10_Pa": [16000.0, 14000.0, 13000.0], "log10_chance_per_collision": {"rev-vdW-DF2": [-0.4, -0.8, -1.2], "r²SCAN+rVV10": [0.0, 0.0, -0.1], "optB88-vdW": [-1.7, -2.0, -2.2], "RPBE": [-6.9, -6.3, -5.9], "range": [6.9, 6.3, 5.8], "range_without_RPBE": [1.7, 2.0, 2.1]}}}, "in_rev-vdW-DF2": {"apart": {"HCN*": "C to 1 Ir and 1 Si; N to 1 Si", "CN*": "C to 1 Ir; N to 1 Si", "H*": "H to 1 Ir"}, "along_the_path": {"before": {"eV_against_the_top_on_the_structures_mesh": -1.04, "parting_C1–H2_Å": 1.11, "bonded": "C to 1 Ir and 1 Si; N to 1 Si"}, "top": {"eV_against_the_top_on_the_structures_mesh": 0.0, "parting_C1–H2_Å": 1.46, "bonded": "C to 1 Ir and 1 Si; H to 1 Ir; N to 1 Si"}, "after": {"eV_against_the_top_on_the_structures_mesh": -0.59, "parting_C1–H2_Å": 2.62, "bonded": "C to 1 Ir and 1 Si; H to 1 Ir; N to 1 Si"}}, "at_the_top": {"bonds_to_the_slab_Å": {"C1–Ir(s)": [2.0], "C1–Si(s)": [2.22], "H2–Ir(s)": [1.81], "N3–Si(s)": [1.84]}, "own_bonds_Å": {"C1–N3": 1.24}, "bader_charge_e": -0.89, "bader_charges_e": {"C1": 0.54, "H2": 0.04, "N3": -1.47}, "work_function_eV": {"clean": 4.95, "with_it": 5.13}, "d_band_centre_of_the_bonded_atoms_when_clean_eV": -2.11, "largest_move_of_a_slab_atom_Å": 0.22, "wavenumbers_cm-1": "1113i 176 312 397 458 530 734 1141 1603", "structure_Å": "C1 0.00 0.00 1.10; H2 1.14 -0.91 0.96; N3 0.04 1.08 1.71; Ir(s) -0.77 -0.54 -0.67; Si(s) -0.56 1.95 0.19; Ir(s) 1.86 -1.46 -0.61"}}, "notes": ["No barrier was sought between the gas and its adsorbed state."], "run_times": ["a search for a fragment's poses with the learned potential PET-MAD (99 atoms): 166 s on 16 vCPUs (AMD EPYC).", "a search for a step's saddles with the learned potential PET-MAD (99 atoms): 699 s on 16 vCPUs (AMD EPYC).", "rev-vdW-DF2 search for a saddle and its ends in our DFT code, with the learned potential PET-MAD choosing the steps (99 atoms): 567 s on 16 vCPUs (AMD EPYC).", "rev-vdW-DF2 relaxation of a slab in our DFT code (96 atoms): 55 s on 16 vCPUs (AMD EPYC).", "rev-vdW-DF2 single point on a slab in our DFT code, with a search for lower electronic states, 3 runs (96 to 99 atoms): 29 to 271 s each on 16 vCPUs (AMD EPYC).", "r²SCAN+rVV10 single point on a slab in our DFT code, with a search for lower electronic states, 2 runs (96 to 99 atoms): 116 to 146 s each on 16 vCPUs (AMD EPYC).", "optB88-vdW single point on a slab in our DFT code, with a search for lower electronic states, 2 runs (96 to 99 atoms): 31 to 60 s each on 16 vCPUs (AMD EPYC, Intel Xeon).", "RPBE single point on a slab in our DFT code, with a search for lower electronic states, 2 runs (96 to 99 atoms): 21 to 30 s each on 16 vCPUs (AMD EPYC).", "searches for saddles and their ends with a learned potential, and not DFT (99 atoms): 29 s on one shared H100.", "rev-vdW-DF2 force constants of an adsorbate by finite differences in our DFT code (99 atoms): 334 s on 16 vCPUs (AMD EPYC)."]}